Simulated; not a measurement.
{"material": "amorphous Zr₀.₇Al₀.₃O₁.₈₅ on monolayer WS₂", "family": "amorphous insulators on monolayer channels", "design": {"channel": "WS2", "host": "Zr", "guest": "Al", "share": 0.3, "nitrogen": 0}, "what": "one periodic stack of amorphous Zr₀.₇Al₀.₃O₁.₈₅ and monolayer WS₂, with two interfaces", "formula": "Al12W12Zr28H8O78S24", "method": "A stack is periodic, with one perfect trigonal prismatic sheet of 12 formula units between the two faces of a film of the insulator. The film was melted and quenched alone by the learned potential PET-MAD, with every mass set to 25 u, and four hydrogens on each face, which extra anions balance (two H₂O in an oxide). Restraints kept it within 21 Å, the anions apart, and each hydrogen on an anion near its face. That potential, with D3's dispersion, laid the sheet on the film and set the stack's height. Then r²SCAN+rVV10 relaxed its atoms for up to about eight steps at Γ, and r²SCAN at one other k-point lined up the sheet and the film's middle by the potentials at their atoms. The insulator's edges are medians over 6 cells of the glass alone, which PET-MAD quenched and r²SCAN relaxed. They are from PBE0 with 1/ε∞ of exact exchange, in one snapshot of PET-MAD's zero-point and 300 K vibrations. The sheet is cut from the 2H crystal, as r²SCAN+rVV10 relaxes that. Its edges are the free sheet's in HSE06, each moved as spin–orbit coupling moves r²SCAN's. The code is our DFT code, but for the crystal, the spin–orbit shifts and the glass's ε∞, which are VASP's.", "check_against_measurements": {"summary": "This method failed its check, against 20 barriers for holes by photoemission on MoS₂ and WS₂ of one or more layers. A change of insulator was 1.31 eV off (root mean square), where 0.5 was allowed and predicting no change gives 1.28. The values were 1.0 eV off, and the worst, one each of TiO₂ and ZnO, 2.5 eV. Three changes of channel on silica were 0.95 eV off, against 0.57. Six conduction edges by internal photoemission were from 0.4 eV too low to 1.4 eV too high. These figures are from before hydrogen was tethered to the anions in the melt. The channel's gap, which the barrier for electrons subtracts, is unchecked, as are the density, the permittivity and the bonds.", "properties": {}}, "caveats": ["The barriers rest on the dipoles of the film's faces, which the potential and the assumed amount of hydrogen set, and the standard errors leave that out. The potential feels no long-range field, and nothing keeps a film unpolarised. So a stack's barriers are for the film's middle, between faces whose own can differ by 2 eV. An insulator that is grown on a sheet may meet it quite differently, and its screening of the sheet's gap isn't included.", "A stack has a gap if r²SCAN gives it over 0.3 eV at its one k-point. The others are averaged in, and the mean is unsound if they are the majority.", "By our own rule, a cell is partly crystallised if its cations' strongest Bragg peak is over half a perfect crystal's. Glassy ones have 0.15 to 0.4 of it, and some lie between.", "The hybrid's gaps of these glasses can miss those of real films by about 2 eV either way. Silica's is 9.9 eV against a measured 8.9 (Afanas'ev and Stesmans, 2000).", "The quick quench leaves defects in some films, such as molecules of water, or silicon with under four anions."], "against_photoemission": "This very pair wasn't compared. In the check's ZrO₂ on monolayer WS₂, the barrier for holes is 0.57 eV below one group's measured value. This design may miss by another amount.", "this_stack": {"electron_barrier_ev": 1.535, "hole_barrier_ev": 2.403, "r2scan_gap_at_one_k_point_ev": 2.459}, "mean_of_all_stacks": {"electron_barrier_ev": 1.855, "hole_barrier_ev": 2.085, "percent_with_a_gap": 100.0}, "partly_crystallised": false, "strongest_bragg_peak_of_the_cations": 0.209, "closest_pair_across_without_hydrogen": {"atoms": "S–O", "angstrom": 2.76}, "hydrogens_on_no_anion": 0, "oxygens_with_two_or_more_hydrogens": 1, "quench_ps": 14.1, "structure_from_learned_potential": {"lattice_angstrom": [[10.97, 0.0, 0.0], [-5.485, 9.5, 0.0], [0.0, 0.0, 24.103]], "sites_fractional": [["W", 0.1521, 0.6599, 0.058], ["S", 0.8202, 0.3272, 0.992], ["S", 0.8196, 0.3267, 0.1218], ["W", 0.3191, 0.9944, 0.0581], ["S", 0.9865, 0.6613, 0.9931], ["S", 0.9857, 0.6599, 0.1228], ["W", 0.1537, 0.1603, 0.0579], ["S", 0.8208, 0.8276, 0.9941], ["S", 0.8198, 0.8285, 0.1231], ["W", 0.319, 0.4937, 0.059], ["S", 0.9868, 0.1602, 0.9927], ["S", 0.986, 0.1611, 0.1211], ["W", 0.4862, 0.8271, 0.0586], ["S", 0.1545, 0.4944, 0.9931], ["S", 0.1514, 0.4932, 0.1229], ["W", 0.486, 0.3267, 0.0581], ["S", 0.1528, 0.9938, 0.9931], ["S", 0.1532, 0.9947, 0.1232], ["W", 0.6531, 0.6608, 0.0587], ["S", 0.3201, 0.3285, 0.9937], ["S", 0.3199, 0.3268, 0.1233], ["W", 0.8195, 0.9936, 0.0576], ["S", 0.4846, 0.6599, 0.995], ["S", 0.4867, 0.6611, 0.1236], ["W", 0.6528, 0.1604, 0.057], ["S", 0.32, 0.8272, 0.9935], ["S", 0.3187, 0.8275, 0.1224], ["W", 0.8201, 0.4939, 0.0575], ["S", 0.4852, 0.1603, 0.9929], ["S", 0.4874, 0.1608, 0.1225], ["W", 0.987, 0.8277, 0.0585], ["S", 0.6525, 0.4938, 0.9936], ["S", 0.6533, 0.4937, 0.1227], ["W", 0.9867, 0.3278, 0.0571], ["S", 0.6521, 0.9922, 0.9929], ["S", 0.654, 0.9956, 0.1223], ["O", 0.8912, 0.7978, 0.4354], ["Zr", 0.5418, 0.3683, 0.8314], ["Al", 0.5878, 0.0625, 0.5359], ["O", 0.7274, 0.117, 0.7975], ["O", 0.4503, 0.2418, 0.7652], ["O", 0.6352, 0.7231, 0.649], ["O", 0.4237, 0.6682, 0.7163], ["O", 0.3744, 0.3541, 0.6843], ["O", 0.5821, 0.209, 0.6598], ["O", 0.9862, 0.2911, 0.8656], ["Zr", 0.0833, 0.5179, 0.4813], ["O", 0.632, 0.6857, 0.9004], ["Zr", 0.7815, 0.3068, 0.6114], ["O", 0.6221, 0.3002, 0.3865], ["O", 0.1494, 0.1761, 0.5059], ["Zr", 0.9979, 0.9716, 0.7856], ["Zr", 0.8464, 0.4334, 0.3821], ["O", 0.6301, 0.0805, 0.4656], ["O", 0.2487, 0.811, 0.6434], ["Zr", 0.5782, 0.1421, 0.7372], ["Al", 0.0775, 0.977, 0.6221], ["Zr", 0.0243, 0.2306, 0.6817], ["O", 0.244, 0.1534, 0.4127], ["O", 0.8317, 0.9784, 0.4977], ["Zr", 0.2815, 0.1042, 0.4962], ["O", 0.8578, 0.4031, 0.4705], ["O", 0.7136, 0.5693, 0.7055], ["Zr", 0.2218, 0.0492, 0.3433], ["O", 0.3822, 0.9998, 0.7059], ["Zr", 0.3839, 0.0411, 0.6204], ["Zr", 0.5758, 0.3914, 0.5451], ["Al", 0.2891, 0.1841, 0.7288], ["O", 0.511, 0.8634, 0.3847], ["O", 0.0434, 0.1955, 0.3672], ["O", 0.1307, 0.6717, 0.5454], ["O", 0.4752, 0.83, 0.2338], ["Zr", 0.1421, 0.5938, 0.6268], ["Zr", 0.8488, 0.5677, 0.7648], ["O", 0.3817, 0.2145, 0.5767], ["Zr", 0.9662, 0.1332, 0.5451], ["O", 0.0418, 0.8541, 0.3507], ["O", 0.6798, 0.0601, 0.313], ["Zr", 0.8179, 0.2986, 0.8395], ["Zr", 0.5638, 0.8405, 0.304], ["O", 0.2475, 0.4789, 0.5052], ["Al", 0.2495, 0.8242, 0.5086], ["O", 0.4472, 0.021, 0.8197], ["Zr", 0.5172, 0.5473, 0.7058], ["Al", 0.3907, 0.5738, 0.5477], ["O", 0.1718, 0.4873, 0.4081], ["O", 0.7498, 0.5513, 0.3556], ["O", 0.9965, 0.8225, 0.6623], ["O", 0.7476, 0.485, 0.6023], ["O", 0.2393, 0.719, 0.7671], ["O", 0.9825, 0.4327, 0.5883], ["O", 0.4012, 0.6376, 0.33], ["Al", 0.6429, 0.6906, 0.8292], ["Al", 0.1045, 0.5308, 0.7558], ["O", 0.6156, 0.2326, 0.5548], ["O", 0.1224, 0.4453, 0.6951], ["Zr", 0.8045, 0.6838, 0.6313], ["Al", 0.0426, 0.7886, 0.4195], ["O", 0.8439, 0.2287, 0.674], ["Zr", 0.5649, 0.4452, 0.4142], ["O", 0.3546, 0.3276, 0.8619], ["Zr", 0.1628, 0.2922, 0.8371], ["O", 0.9249, 0.3965, 0.3146], ["O", 0.9861, 0.7741, 0.7768], ["Al", 0.7379, 0.9803, 0.7624], ["Zr", 0.8066, 0.7516, 0.356], ["Zr", 0.579, 0.0822, 0.3821], ["O", 0.22, 0.4914, 0.8008], ["O", 0.5425, 0.9707, 0.6016], ["O", 0.9975, 0.2807, 0.4795], ["O", 0.8109, 0.7517, 0.558], ["O", 0.9051, 0.0485, 0.7313], ["O", 0.0217, 0.6054, 0.702], ["O", 0.1759, 0.965, 0.568], ["O", 0.6294, 0.6864, 0.404], ["O", 0.0523, 0.0785, 0.8521], ["O", 0.1845, 0.902, 0.4601], ["Zr", 0.9021, 0.2066, 0.3191], ["Zr", 0.1694, 0.8308, 0.7217], ["O", 0.8083, 0.2208, 0.3951], ["O", 0.4482, 0.466, 0.5809], ["O", 0.1942, 0.01, 0.762], ["O", 0.5037, 0.7604, 0.8287], ["O", 0.5171, 0.6989, 0.5016], ["O", 0.7356, 0.8249, 0.298], ["Al", 0.8128, 0.2231, 0.4705], ["O", 0.9555, 0.0358, 0.6182], ["O", 0.3924, 0.0372, 0.3488], ["O", 0.7262, 0.5714, 0.8269], ["O", 0.2866, 0.7245, 0.4618], ["O", 0.7919, 0.1673, 0.5499], ["Zr", 0.1698, 0.3004, 0.4305], ["O", 0.1552, 0.2232, 0.7549], ["O", 0.9639, 0.4864, 0.8028], ["O", 0.7119, 0.3437, 0.7709], ["Zr", 0.3925, 0.6493, 0.4202], ["O", 0.4665, 0.2845, 0.4752], ["O", 0.3833, 0.4448, 0.411], ["O", 0.1443, 0.2893, 0.6099], ["O", 0.7632, 0.8482, 0.7949], ["Al", 0.3615, 0.6599, 0.7846], ["O", 0.641, 0.2859, 0.8758], ["O", 0.2196, 0.1428, 0.2756], ["O", 0.3954, 0.9873, 0.5295], ["O", 0.3485, 0.6454, 0.6059], ["O", 0.0136, 0.619, 0.4174], ["O", 0.6037, 0.9539, 0.716], ["O", 0.9769, 0.1696, 0.2501], ["O", 0.2268, 0.1045, 0.6603], ["O", 0.6658, 0.5392, 0.484], ["Al", 0.3095, 0.302, 0.6154], ["Zr", 0.7299, 0.77, 0.4871], ["Zr", 0.5139, 0.8144, 0.6526], ["O", 0.5102, 0.5465, 0.7871], ["H", 0.1451, 0.1611, 0.2637], ["H", 0.9695, 0.1569, 0.2105], ["H", 0.3247, 0.5612, 0.3109], ["H", 0.4107, 0.8334, 0.208], ["H", 0.6889, 0.655, 0.9191], ["H", 0.4957, 0.0838, 0.8508], ["H", 0.4977, 0.8027, 0.8627], ["H", 0.3583, 0.0194, 0.8152]]}, "structure_after_r2scan": {"lattice_angstrom": [[10.97, 0.0, 0.0], [-5.485, 9.5, 0.0], [0.0, 0.0, 24.103]], "sites_fractional": [["W", 0.1336, 0.6364, 0.0581], ["S", 0.8022, 0.3043, 0.9921], ["S", 0.8004, 0.3032, 0.1225], ["W", 0.3008, 0.971, 0.058], ["S", 0.9677, 0.6376, 0.9928], ["S", 0.9667, 0.636, 0.1232], ["W", 0.1347, 0.1367, 0.058], ["S", 0.8029, 0.8044, 0.9939], ["S", 0.8009, 0.8044, 0.1235], ["W", 0.3001, 0.4703, 0.059], ["S", 0.9681, 0.137, 0.9925], ["S", 0.9671, 0.1368, 0.1216], ["W", 0.4675, 0.8038, 0.0585], ["S", 0.1352, 0.471, 0.9928], ["S", 0.1327, 0.4698, 0.1236], ["W", 0.4671, 0.3035, 0.0579], ["S", 0.1342, 0.9701, 0.9928], ["S", 0.1348, 0.9708, 0.1235], ["W", 0.6337, 0.6373, 0.0584], ["S", 0.3, 0.3044, 0.9933], ["S", 0.3008, 0.303, 0.1236], ["W", 0.8005, 0.9703, 0.0576], ["S", 0.4649, 0.636, 0.9943], ["S", 0.4675, 0.6374, 0.124], ["W", 0.6343, 0.1372, 0.057], ["S", 0.3008, 0.8037, 0.9932], ["S", 0.2999, 0.8037, 0.1229], ["W", 0.8007, 0.4702, 0.0576], ["S", 0.4664, 0.1369, 0.9925], ["S", 0.4686, 0.1374, 0.1228], ["W", 0.9684, 0.8041, 0.0586], ["S", 0.6337, 0.4706, 0.993], ["S", 0.6341, 0.47, 0.123], ["W", 0.9678, 0.3043, 0.0575], ["S", 0.6333, 0.969, 0.9922], ["S", 0.6353, 0.9721, 0.1226], ["O", 0.8965, 0.8039, 0.4354], ["Zr", 0.5479, 0.3759, 0.8313], ["Al", 0.5924, 0.0689, 0.5358], ["O", 0.7342, 0.1253, 0.7969], ["O", 0.4568, 0.2505, 0.7644], ["O", 0.6411, 0.729, 0.6486], ["O", 0.4304, 0.6742, 0.7156], ["O", 0.3778, 0.3585, 0.6837], ["O", 0.588, 0.215, 0.6599], ["O", 0.9924, 0.2989, 0.8658], ["Zr", 0.0882, 0.525, 0.4828], ["O", 0.6193, 0.6733, 0.899], ["Zr", 0.7873, 0.3135, 0.6107], ["O", 0.6285, 0.3074, 0.3865], ["O", 0.1549, 0.1836, 0.5055], ["Zr", 0.0045, 0.9778, 0.7854], ["Zr", 0.8535, 0.4419, 0.3827], ["O", 0.6352, 0.0881, 0.4655], ["O", 0.2534, 0.8203, 0.6427], ["Zr", 0.5844, 0.1491, 0.7374], ["Al", 0.0836, 0.9834, 0.6216], ["Zr", 0.0299, 0.236, 0.6818], ["O", 0.2511, 0.1623, 0.4126], ["O", 0.8376, 0.9846, 0.4983], ["Zr", 0.2875, 0.1122, 0.496], ["O", 0.8622, 0.4098, 0.4706], ["O", 0.7204, 0.577, 0.7052], ["Zr", 0.2288, 0.0579, 0.3432], ["O", 0.3894, 0.0052, 0.7065], ["Zr", 0.3904, 0.0482, 0.6209], ["Zr", 0.5819, 0.3993, 0.5448], ["Al", 0.2951, 0.1907, 0.7288], ["O", 0.5148, 0.8704, 0.3843], ["O", 0.0489, 0.2048, 0.3677], ["O", 0.1334, 0.6797, 0.546], ["O", 0.4771, 0.8348, 0.2336], ["Zr", 0.1472, 0.602, 0.6264], ["Zr", 0.8553, 0.5746, 0.7642], ["O", 0.3879, 0.2226, 0.5767], ["Zr", 0.9727, 0.1415, 0.5451], ["O", 0.0481, 0.8635, 0.3511], ["O", 0.6846, 0.0669, 0.3133], ["Zr", 0.8243, 0.3057, 0.8398], ["Zr", 0.5682, 0.8471, 0.3042], ["O", 0.2489, 0.4828, 0.5075], ["Al", 0.2534, 0.8321, 0.5096], ["O", 0.4538, 0.0311, 0.82], ["Zr", 0.5224, 0.5516, 0.7049], ["Al", 0.3954, 0.5818, 0.5478], ["O", 0.178, 0.4966, 0.4092], ["O", 0.7571, 0.5592, 0.3564], ["O", 0.0031, 0.8303, 0.6625], ["O", 0.753, 0.491, 0.6019], ["O", 0.2451, 0.7248, 0.7658], ["O", 0.989, 0.4394, 0.5873], ["O", 0.4049, 0.6446, 0.3299], ["Al", 0.6481, 0.6955, 0.8286], ["Al", 0.111, 0.5374, 0.7547], ["O", 0.6201, 0.239, 0.5548], ["O", 0.128, 0.4512, 0.6943], ["Zr", 0.8121, 0.6906, 0.6311], ["Al", 0.0483, 0.7958, 0.4194], ["O", 0.8509, 0.2367, 0.6734], ["Zr", 0.5705, 0.4531, 0.4136], ["O", 0.3598, 0.3328, 0.8611], ["Zr", 0.169, 0.2993, 0.837], ["O", 0.9305, 0.4034, 0.3149], ["O", 0.9936, 0.7804, 0.7767], ["Al", 0.7437, 0.9868, 0.7632], ["Zr", 0.8138, 0.7598, 0.3551], ["Zr", 0.5855, 0.0913, 0.3822], ["O", 0.226, 0.4977, 0.7997], ["O", 0.5486, 0.9775, 0.6014], ["O", 0.0019, 0.2871, 0.4795], ["O", 0.8161, 0.7573, 0.5578], ["O", 0.9103, 0.0553, 0.7316], ["O", 0.0276, 0.6123, 0.7005], ["O", 0.1802, 0.972, 0.5667], ["O", 0.6363, 0.6953, 0.4033], ["O", 0.0586, 0.0863, 0.8515], ["O", 0.1911, 0.91, 0.4596], ["Zr", 0.9075, 0.2138, 0.3191], ["Zr", 0.1765, 0.8395, 0.7215], ["O", 0.8143, 0.2279, 0.3953], ["O", 0.4547, 0.4748, 0.5809], ["O", 0.2015, 0.0176, 0.7626], ["O", 0.5105, 0.7685, 0.8273], ["O", 0.5218, 0.704, 0.5009], ["O", 0.7407, 0.8332, 0.2981], ["Al", 0.818, 0.2301, 0.4706], ["O", 0.9613, 0.0419, 0.6182], ["O", 0.3984, 0.0443, 0.3487], ["O", 0.7336, 0.5793, 0.8261], ["O", 0.2923, 0.731, 0.4641], ["O", 0.7971, 0.1741, 0.5497], ["Zr", 0.1759, 0.3092, 0.4309], ["O", 0.1607, 0.2298, 0.7545], ["O", 0.9697, 0.491, 0.8009], ["O", 0.7168, 0.3509, 0.7712], ["Zr", 0.3977, 0.6583, 0.4199], ["O", 0.473, 0.2924, 0.475], ["O", 0.3892, 0.4548, 0.4127], ["O", 0.1496, 0.2937, 0.6098], ["O", 0.77, 0.8552, 0.7958], ["Al", 0.3675, 0.666, 0.7838], ["O", 0.6467, 0.2929, 0.8756], ["O", 0.2282, 0.1559, 0.2765], ["O", 0.4005, 0.9953, 0.5298], ["O", 0.3546, 0.6549, 0.6057], ["O", 0.0197, 0.6265, 0.418], ["O", 0.6108, 0.961, 0.7161], ["O", 0.9845, 0.178, 0.2505], ["O", 0.234, 0.1063, 0.6606], ["O", 0.6714, 0.5462, 0.4835], ["Al", 0.3162, 0.3111, 0.6145], ["Zr", 0.7354, 0.7765, 0.4867], ["Zr", 0.5222, 0.8221, 0.6528], ["O", 0.5164, 0.5521, 0.7858], ["H", 0.1541, 0.1747, 0.2643], ["H", 0.9704, 0.1535, 0.2117], ["H", 0.3335, 0.5654, 0.3098], ["H", 0.3933, 0.8287, 0.2184], ["H", 0.6784, 0.6456, 0.918], ["H", 0.503, 0.0928, 0.8514], ["H", 0.5016, 0.8032, 0.8628], ["H", 0.3644, 0.0294, 0.8163]]}, "definitions": "The barrier for holes is the channel's valence edge less the insulator's, and that for electrons is the insulator's conduction edge less the channel's. By our own rule, the glass's valence edge passes over one filled level for every 20 anions, which in oxides usually puts it 0.2 to 0.7 eV under the highest, and with nitrogen can put it further. Its conduction edge passes over up to as many empty levels that are spread over fewer than ten atoms.", "run_times": ["r²SCAN and HSE06 on the channel in our DFT code, 2 runs (3 to 12 atoms): 22 to 28 s each on 16 vCPUs (AMD EPYC, Intel Xeon).", "melt, quench and vibrations of the glass with PET-MAD, 6 runs (114 atoms): 1,701 to 1,749 s each on 4 vCPUs (AMD EPYC).", "r²SCAN relaxation of the glass in our DFT code, 6 runs (114 atoms): 88 to 669 s each on 16 vCPUs (AMD EPYC).", "levels of the glass in our DFT code, once with HSE06 and twice with dielectric-dependent PBE0, 6 runs (114 atoms): 209 to 320 s each on 16 vCPUs (AMD EPYC).", "melt and quench of the film with PET-MAD, 16 runs (126 atoms): 695 to 2,047 s each on 4 vCPUs (AMD EPYC, Intel Xeon).", "relaxation of the sheet on the film with PET-MAD and D3, 16 runs (162 atoms): 401 to 667 s each on 4 vCPUs (AMD EPYC).", "r²SCAN+rVV10 relaxation of the stack in our DFT code, 16 runs (162 atoms): 51 to 120 s each on 16 vCPUs (AMD EPYC, Intel Xeon)."]}